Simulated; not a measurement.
{"formula": "ScMg3Zr2", "space_group": "C2/m", "property": "plasma frequency and Fermi velocity", "method": {"name": "r²SCAN", "program": "The DFT code and BoltzTraP2 26.3.1", "known_error": "In our tests on 28 metals, its plasma frequencies missed the measured ones by 13% in the median and were mostly too high, most of all in the magnets Fe and FeSn, at 1.7 and 2.6 times the measured."}, "notes": ["BoltzTraP2 interpolated the bands from 1541 irreducible k-points. The sums over the Fermi surface are at 300 K, without spin–orbit coupling. The plasma frequency is Drude's, unscreened. All electrons are taken to have one mean free path λ, which isn't calculated. Correlations that make electrons heavier are left out."], "values": {"plasma_frequency_eV": 2.65, "rms_fermi_velocity_1e5_m_per_s": 2.6, "resistivity_times_mean_free_path_1e-16_ohm_m2": 19.6, "lowest_plasma_frequency_eV": 2.28, "highest_plasma_frequency_eV": 2.83, "resistivity_times_mean_free_path_along_best_axis_1e-16_ohm_m2": 17.3, "resistivity_times_mean_free_path_along_worst_axis_1e-16_ohm_m2": 26.2}, "structure": {"cell": {"a": 19.987, "b": 3.165, "c": 10.136, "beta": 120.62}, "sites": [["Sc", "4i", 0.1175, 0, 0.4945], ["Mg", "4i", 0.1111, 0, 0.9847], ["Mg", "4i", 0.4462, 0, 0.3199], ["Mg", "4i", 0.4465, 0, 0.822], ["Zr", "4i", 0.2212, 0, 0.3477], ["Zr", "4i", 0.2265, 0, 0.8524]], "relaxed_in": "r²SCAN", "starting_structure": "a calculated one from the Alexandria database"}, "ground_state": {"method": "r²SCAN", "program": "dft", "energy_above_hull_meV_per_atom": 59, "magnetic_order": "none"}, "notes_on_the_results": {"notes": ["The plasma frequency is 2.83 eV along b, 2.82 at 10° from c and 2.28 at 10° from the normal to the bc plane, with a root mean square of 2.65. On their own k-mesh, these sums have 0.92 states per eV and atom at the Fermi level.", "The resistivity times λ is 17.3 × 10⁻¹⁶ Ω m² at 7° from c, 17.6 along b and 26.2 at 7° from the normal to the bc plane, with a harmonic mean of 19.6."]}, "run_times": {"this_property": ["r²SCAN single point with band energies, 7 runs (12 atoms, 225 k-points): from 11 s (bands at 320 k-points) to 58 s (bands at 1,541 k-points) on 16 vCPUs (AMD EPYC), summing to 2.9 min.", "BoltzTraP2, band interpolation and Boltzmann transport, 4 runs (12 atoms): from 3 s (8 bands, 96 irreducible k-points) to 9 s (9 bands, 1,541 irreducible k-points) on 4 vCPUs (AMD EPYC), summing to 20 s.", "Together these used 48 vCPU-minutes."]}}